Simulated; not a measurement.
{"formula": "CaCrP2O7", "space_group": "P-1", "property": "surface energy and band edges", "of": {"face": "(1 0 1)", "termination": "2 O, with Cr at 0.15 Å beneath it as cut"}, "method": {"name": "r²SCAN+U (U = 1 eV on Cr) on a slab, with HSE06 for the band edges that are marked so", "program": "dft", "known_error": "Magnets with a gap are untested, and on ten faces of other crystals ionisation energies were on average 0.8 eV too low in r²SCAN and 0.4 eV off in HSE06, and up to 1.7 and 1.1 too low. No slab in those tests had a U."}, "notes": ["The slab was started in the crystal's magnetic order, and no other was tried at the face.", "The band edges are the crystal's own, and leave out the face's states in the gap.", "The moments are sizes, for each element's outermost atoms, however deep those lie. Each is within a sphere whose radius is about 0.4 of its atom's shortest bond, so a change in that bond at the face changes the value by that alone.", "The cut breaks 10.1 Ca–O (2.41 to 2.80 Å) and 6.7 Cr–O (2.02 to 2.42 Å) bonds per nm², for the two new faces together.", "The slab is bare and stoichiometric. A learned potential (PET-OMat) chose its cut and starting positions, from which r²SCAN+U relaxed it, with its middle held. A reconstruction may have been missed.", "The remaining notes are on the crystal's structure and ground state.", "In our tests on oxides, the gap in r²SCAN with a U missed measured ones by 0.5 eV on average, and was about as often too wide as too narrow.", "r²SCAN+U can choose the wrong magnetic order, or give one to a crystal that really has none."], "caution": "Some of these results are doubtful; see the notes after them.", "values": {"surface_energy_J_per_m2": 0.52, "ionisation_energy_eV": 5.42, "electron_affinity_eV": 2.78, "ionisation_energy_hse06_eV": 6.29, "electron_affinity_hse06_eV": 1.81, "gap_at_face_eV": 1.23, "filled_surface_states_above_valence_top_eV": 0.55, "empty_surface_states_below_conduction_bottom_eV": 0.87, "tensile_surface_stress_averaged_over_directions_N_per_m": 1.7, "outer_atoms_move_out_from_slab_middle_A": {"O": {"least": -0.12, "greatest": 0.08}}, "moment_within_spheres_of_topmost_atoms_μB": {"Cr": 3.12}, "their_moment_within_spheres_in_the_crystal_μB": {"Cr": 3.11}}, "structure": {"cell": {"a": 6.239, "b": 6.467, "c": 7.058, "alpha": 82.7, "beta": 88.43, "gamma": 68.1}, "sites": [["Ca", "2i", 0.2152, 0.2637, 0.3829], ["Cr", "2i", 0.2309, 0.8855, 0.836], ["P", "2i", 0.2638, 0.7747, 0.3739], ["P", "2i", 0.3319, 0.3493, 0.8822], ["O", "2i", 0.103, 0.988, 0.2534], ["O", "2i", 0.1458, 0.6207, 0.4585], ["O", "2i", 0.1639, 0.5911, 0.8713], ["O", "2i", 0.2477, 0.1986, 0.7831], ["O", "2i", 0.3865, 0.8498, 0.5186], ["O", "2i", 0.4257, 0.2486, 0.0852], ["O", "2i", 0.4479, 0.6307, 0.2345]], "relaxed_in": "r²SCAN+U (U = 1 eV on Cr)", "starting_structure": "a measured one from the Crystallography Open Database", "slab": {"atoms": 220, "thickness_A": 22.1, "surface_cell": {"a": 6.47, "b": 18.58, "gamma": 98.9}}}, "ground_state": {"method": "r²SCAN+U", "program": "dft", "energy_above_hull_meV_per_atom": 15, "magnetic_order": "antiferromagnetic"}, "notes_on_the_results": {"notes": ["In HSE06 the crystal and the slab may have their open shells in different states, so its band edges are less sure.", "In the slab's middle, the orbitals that have a U started from the crystal's own filling. Near its faces they went on from a thinner slab's, which had started from that too. The free atoms were slightly shaken. Some or all of the outer Cr ions ended in another filling than the crystal's. The outer ions' other fillings weren't searched, and one may lie lower."]}, "run_times": {"this_property": ["The learned potential PET-OMat, first guess at the structure, which DFT may not use (44 atoms): 12 s on 4 vCPUs (AMD EPYC).", "The learned potential PET-OMat, screening and relaxations of candidate slabs, 4 runs: from 2.8 min (at most 96 atoms, 1 face) to 16 min (at most 200 atoms, 12 faces) on 16 vCPUs (Intel Xeon), summing to 28 min.", "r²SCAN+U relaxation in a fixed cell, 9 runs (spin-polarised): from 1.8 min (44 atoms, 32 k-points, 7 steps) to 8.6 min (220 atoms, 3 k-points, cell with vacuum, 7 steps) on 16 vCPUs (AMD EPYC), summing to 34 min.", "r²SCAN+U single point, 12 runs (spin-polarised): from 20 s (44 atoms, 4 k-points, cell with vacuum) to 12 min (220 atoms, 8 k-points, cell with vacuum) on 16 vCPUs (AMD EPYC), summing to 27 min.", "r²SCAN+U single point with band energies, 4 runs (spin-polarised): from 19 s (44 atoms, 18 k-points, bands at 1 k-point) to 20 min (220 atoms, 8 k-points, bands at 11 k-points, cell with vacuum) on 16 vCPUs (AMD EPYC), summing to 34 min.", "HSE06 single point with band energies (44 atoms, 18 k-points, bands at 1 k-point, spin-polarised): 77 s on 32 vCPUs (AMD EPYC).", "HSE06 single point, 2 runs (2 k-points, spin-polarised, cell with vacuum): 19 min (88 atoms) and 3.4 h (132 atoms) on 32 vCPUs.", "HSE06 single point (44 atoms, 4 k-points, spin-polarised, cell with vacuum): 16 min on 16 vCPUs (AMD EPYC).", "Together these used 159 vCPU-hours.", "These runs were for 3 cuts of its faces together."]}}